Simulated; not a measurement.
{"formula": "ZnO", "space_group": "P6_3mc", "property": "a dopant's or impurity's charge states, levels and formation energy", "of": {"defect": "La on Zn's site"}, "series": ["Guests on Zn's site in ZnO (P6_3mc)", "La on Zn's site in different crystals"], "results": {"r²SCAN": {"method": {"name": "r²SCAN supercell at one k-point, searched from several starting structures in PBEsol, corrected for its size, and set against HSE06's band edges, with the energies of the states that are stable or nearly so from a larger supercell of 140 atoms", "program": "VASP 6.6.1 for the supercells and the alignment of the band edges, and our DFT code for the host's permittivities, gap in HSE06 and competing phases, with our own scripts for the search, the relaxations and the size correction", "known_error": "As it's run here, 16 levels of single donors were 0.12 eV from measured ones on average, or 39% of their mean depth. It gave no value for 4 more, which may be the harder ones. The tests of the method as it's run here weren't blind: the calculation, and our rules for which values count, were refined after results on those cases had been seen, though nothing was fitted to them. With earlier builds and no larger supercell, a blind test missed our pass mark on 20 donors, whose depths were 0.15 eV from measured ones on average (75% of the mean depth). Formation energies were checked only for 8 interstitial 3d metals in Si, and were 0.43 eV (16%) from measured ones on average, and mostly too low.", "formation_energies": "They are VASP's, all raised by 0.02 eV, which is our DFT code's difference from it on single points at a charge of +1, each with its own elements. That is because VASP's PAW files here are lighter."}, "values": {"host_band_gap_in_HSE06_eV": 2.54, "stable_charges": [1, 0], "further_charges_may_be_stable": true, "transition_levels": [{"charges": "+1/0", "rests_on": "a hydrogen-like model with r²SCAN's band mass", "above_valence_band_eV": 2.51, "below_conduction_band_eV": 0.03, "kind": "shallow donor"}], "formation_energy_with_fermi_level_at_valence_band_top_eV": {"+1": -1.31, "0": 1.2}, "formation_energy_with_fermi_level_in_mid_gap_eV": -0.04, "growth_for_these_energies": {"favours_the_defect": "most", "chemical_potentials_from_elements_at_0_K_eV": {"La": -4.26, "Zn": 0.0}, "in_equilibrium_with": ["elemental Zn", "solid La₂O₃ from the Materials Project"]}}, "bader_charges": {"method": "Bader's partition of r²SCAN's density in our DFT code, on VASP's structures and spins, in units of e. They are usually much smaller than formal charges.", "by_the_cell's_charge": {"+1": {"guest": 2.05, "atom_that_it_replaces": 1.29, "nearest_neighbours": [{"element": "O", "count": 4, "mean_charge": -1.3, "in_the_perfect_crystal": -1.29}]}}}, "second_code": {"method": "Our DFT code repeated the stable states in r²SCAN as single points on VASP's structures and spins, with its own PAW files and its own energies of the elements. It then searched each for a lower electronic state, with the spin free and the atoms held. The structures, the band edges, any change in a larger supercell and any hydrogen-like estimate are taken from the first calculation, so those aren't checked.", "formation_energy_from_the_elements_in_mid_gap": {"VASP_eV": -4.31, "dft_eV": -4.3, "difference_as_percent": 0.4}, "search_by_charge": {"+1": "It found no state more than 0.05 eV lower."}}}, "HSE06": {"method": {"name": "HSE06 supercell at one k-point, with the atoms relaxed from where r²SCAN left them after a search in PBEsol, and corrected for its size, with r²SCAN's changes of energy in a larger supercell of 140 atoms", "program": "Our DFT code, after the semilocal runs in VASP 6.6.1, with our own scripts for the search, the relaxations and the size correction", "known_error": "As it's run here, 19 levels of single donors were 0.10 eV from measured ones on average, or 32% of their mean depth. It gave no value for 1 more, which may be the harder ones. The tests of the method as it's run here weren't blind: the calculation, and our rules for which values count, were refined after results on those cases had been seen, though nothing was fitted to them. With an earlier build of VASP, no larger supercell and the atoms held, a blind test missed our pass mark on 20 donors, whose depths were 0.13 eV from measured ones on average (59% of the mean depth)."}, "values": {"host_band_gap_eV": 2.54, "stable_charges": [1, 0], "further_charges_may_be_stable": true, "transition_levels": [{"charges": "+1/0", "rests_on": "a hydrogen-like model with r²SCAN's band mass", "above_valence_band_eV": 2.51, "below_conduction_band_eV": 0.03, "kind": "shallow donor"}]}}, "DD-RSH-CAM": {"method": {"name": "DD-RSH-CAM supercell at one k-point, with the atoms relaxed from where r²SCAN left them after a search in PBEsol, and corrected for its size, with r²SCAN's changes of energy in a larger supercell of 140 atoms", "program": "Our DFT code, after the semilocal runs in VASP 6.6.1, with our own scripts for the search, the relaxations and the size correction", "known_error": "As it's run here, 20 levels of single donors were 0.15 eV from measured ones on average, or 50% of their mean depth, and mostly too deep. The tests of the method as it's run here weren't blind: the calculation, and our rules for which values count, were refined after results on those cases had been seen, though nothing was fitted to them. With an earlier build of VASP, no larger supercell and the atoms held, a blind test missed our pass mark on 17 donors, whose depths were 0.19 eV from measured ones on average (79% of the mean depth)."}, "values": {"host_band_gap_eV": 3.94, "stable_charges": [1, 0], "further_charges_may_be_stable": true, "transition_levels": [{"charges": "+1/0", "rests_on": "a hydrogen-like model with r²SCAN's band mass", "above_valence_band_eV": 3.91, "below_conduction_band_eV": 0.03, "kind": "shallow donor"}]}}}, "agreement": "The functionals r²SCAN, HSE06 and DD-RSH-CAM agree that this defect can turn positive (a donor level), and that it is stable at a charge of +1 and 0. A level counts here however deep it is, and needn't dope the crystal. Further charges may be stable in each. The one level that can be compared is (+1/0): r²SCAN, HSE06 and DD-RSH-CAM make it shallow by the same hydrogen-like model, and differ by under 1% of the gap. These results aren't independent: the hybrids start from r²SCAN's structures and spins, or from each other's, and try no other charge, and r²SCAN takes HSE06's band edges.", "formation_energy_from_the_elements_in_mid_gap": {"about": "The guest comes from its element at 0 K, and any atom that it replaces returns to its own, so no compound limits their chemical potentials. The Fermi level is in the middle of HSE06's gap, and each method has its own lowest charge there. The elements have r²SCAN's structures and magnetic orders in each method, but for weak moments and moves worth under 0.05 eV, and any change that r²SCAN found in a larger supercell is added in each. Unless it's noted otherwise, the r²SCAN and rev-vdW-DF2 values are VASP's, shifted by our DFT code's difference from it on single points in r²SCAN. The HSE06 value comes from the same code and supercells as its levels, with no dispersion forces. The rev-vdW-DF2 value comes from single points in VASP on r²SCAN's structures and spins, at each charge within 0.5 eV of the lowest in r²SCAN. HSE06's and rev-vdW-DF2's formation energies haven't been checked against measurements. HSE06's value rests on elemental La, and a hybrid is poorly suited to a metal with partly filled d bands.", "r²SCAN": {"program": "VASP, shifted towards our DFT code", "charge": 1, "energy_eV": -4.3}, "HSE06": {"program": "our DFT code", "charge": 1, "energy_eV": -4.08, "by_charge_with_fermi_level_at_valence_band_top_eV": {"+1": -5.36}}, "rev-vdW-DF2": {"program": "VASP, shifted towards our DFT code", "charge": 1, "energy_eV": -4.05}, "agreement": {"on_the_sign": "they agree", "spread_eV": 0.25, "spread_as_percent_of_the_mean_size": 6}}, "explaining_quantities": {"about": "These are for the first supercell, and the charges that came out stable, except those whose energy is only an estimate. Each functional relaxes from the last one's structure, and stops once it's predicted to gain under 8 meV more (16 in r²SCAN, after its first step), so distances may be a few hundredths of an Å off its own minimum, or still the last one's. One k-point can split bonds that should be equal, by as much as 6% for a soft centre in a narrow gap, and so a splitting of that size doesn't show a real distortion. A guest's move off its site may be false too. Orbitals are Kohn–Sham ones at the supercell's one k-point, which misses the band edges, and count from that functional's own valence-band top with no correction for the cell's charge, so they aren't transition levels. The nearest atoms needn't all be bonded.", "host_band_edges_on_r²SCAN's_structure_with_the_mean_potentials_aligned": {"r²SCAN": {"valence_band_top_eV": 0.0, "conduction_band_bottom_eV": 1.23}, "HSE06": {"valence_band_top_eV": -0.91, "conduction_band_bottom_eV": 1.63}}, "host_static_permittivity_in_r²SCAN_principal_values": [8.8, 8.8, 9.7], "r²SCAN": {"moments_and_shares": "within VASP's atomic spheres", "nearest_atoms_of_the_replaced_atom_Å": {"O": [1.97, 1.97, 1.97, 1.98]}, "by_charge": {"+1": {"nearest_atoms_Å": {"O": [2.25, 2.26, 2.26, 2.3]}, "guest_off_its_site_Å": 0.02, "largest_move_of_a_host_atom_Å": 0.32, "the_cell's_moment_μB": 0, "highest_filled_orbital": {"eV": -0.14, "percent_on_the_guest": 0}, "lowest_empty_orbital": {"eV": 2.13, "percent_on_the_guest": 2}}}}, "HSE06": {"moments_and_shares": "Hirshfeld's and Voronoi's, in our DFT code", "nearest_atoms_of_the_replaced_atom_Å": {"O": [1.97, 1.97, 1.97, 1.98]}, "by_charge": {"+1": {"nearest_atoms_Å": {"O": [2.23, 2.23, 2.23, 2.27]}, "guest_off_its_site_Å": 0.02, "largest_move_of_a_host_atom_Å": 0.28, "the_cell's_moment_μB": 0, "highest_filled_orbital": {"eV": -0.17, "percent_on_the_guest": 0}, "lowest_empty_orbital": {"eV": 3.41, "percent_on_the_guest": 1}}}}, "DD-RSH-CAM": {"moments_and_shares": "Hirshfeld's and Voronoi's, in our DFT code", "nearest_atoms_of_the_replaced_atom_Å": {"O": [1.97, 1.97, 1.97, 1.98]}, "by_charge": {"+1": {"nearest_atoms_Å": {"O": [2.22, 2.23, 2.23, 2.26]}, "guest_off_its_site_Å": 0.02, "largest_move_of_a_host_atom_Å": 0.27, "the_cell's_moment_μB": 0, "highest_filled_orbital": {"eV": -0.2, "percent_on_the_guest": 0}, "lowest_empty_orbital": {"eV": 4.82, "percent_on_the_guest": 1}}}}}, "structure": {"host": {"relaxed_in": "r²SCAN", "relaxed_by": "our DFT code", "cell": {"a": 3.235, "c": 5.212}, "sites": [["Zn", "2b", "1/3", "2/3", 0], ["O", "2b", "1/3", "2/3", 0.3796]], "starting_structure": "a measured one from the Crystallography Open Database"}, "defect_in_r²SCAN": {"supercell_vectors_Å": [[9.706, 0.0, 0.0], [4.853, 8.406, 0.0], [0.0, 0.0, 10.423]], "the_16_nearest_atoms_from_the_guest_by_charge_Å": {"+1": [["O", -1.84, -1.06, -0.73], ["O", 1.86, -1.05, -0.73], ["O", 0.02, 2.14, -0.73], ["O", 0.0, 0.0, 2.3], ["O", 0.0, 0.0, -3.07], ["Zn", -1.65, -2.87, 0.02], ["Zn", -3.31, 0.0, 0.02], ["Zn", -1.64, 2.89, 0.02], ["Zn", 1.68, -2.86, 0.02], ["Zn", 3.33, 0.01, 0.02], ["Zn", 1.67, 2.88, 0.02], ["Zn", 0.0, 1.95, -2.71], ["Zn", -1.69, -0.98, -2.71], ["Zn", 1.7, -0.98, -2.71], ["Zn", 1.67, -0.96, 2.77], ["Zn", -1.67, -0.96, 2.77]]}}}, "notes": {"on all the methods": ["Charges from +1 to −1 were calculated, in a supercell of 72 atoms whose images lie 9.7 Å apart. There, at one mean-value k-point, away from Γ, VASP relaxed 14 defect structures with PBEsol, and then, with r²SCAN, the best at each charge that the defect held. A relaxation stops, often at its first step in the second functional, once it is predicted to gain under 4 meV more in the first or 8 meV in the second (16 after its first step), and that gain is counted. One that runs out of steps may have up to 50 meV left. The size correction (after Kumagai and Oba) uses a static permittivity of 8.8 to 9.7 by axis. Of the structures in PBEsol, 4 began from random distortions, at a charge of +1. Where PBEsol left other forms near the best there, the lowest few were relaxed in r²SCAN too. That stage found no clearly lower state that is counted.", "Only the nearest neighbours are listed, so longer bonds may be left out.", "Every value leaves out spin–orbit coupling, which in r²SCAN narrows the host's gap by 0.02 eV (2%).", "The host was relaxed with its symmetry kept. On a coarser k-mesh that both codes took, VASP's gap with the supercell's PAW files differs from our DFT code's in HSE06 by −0.058 eV (−2.3%), and in DD-RSH-CAM by −0.083 eV (−2.1%). The conduction-band bottom is set by our DFT code's gap, so depths below it from VASP's cells would change by as much against VASP's own.", "DD-RSH-CAM's share of exact exchange comes from the electronic permittivity in r²SCAN, and wasn't made self-consistent. Fitted to the screening in the random-phase approximation on r²SCAN's bands, its inverse range is 1.40 Å⁻¹.", "The search can still miss a lower structure. In 91 settled defects of a random sample, twelve further random starting structures at each charge that they held lowered the least energy at some Fermi level by over 0.1 eV in 11, in r²SCAN's first supercell. The median of those falls was 0.4 eV (17% of the gap), and the largest 1.9 eV. Counting unstable charges too, 27 of 424 states fell by over 0.1 eV. This record's values include no such further random structures.", "To scale any error here, 0.1 eV is 3.9% of this crystal's gap in HSE06. The tests and other runs of ours that the methods' notes cite mostly used earlier builds of the programs."], "on r²SCAN": ["Aligned by the mean electrostatic potential, HSE06's valence-band top lies 0.92 eV below r²SCAN's, and its conduction-band bottom 0.40 eV above r²SCAN's, whose gap is 1.23 eV with the supercell's settings. Unless it is said below, a deep level stays put while those edges move, so its depth changes by that edge's shift.", "With r²SCAN, VASP also relaxed the states that are stable or nearly so in a larger supercell, of 140 atoms whose images lie 12.4 Å apart, and corrected them likewise. That changed their energies by −0.13 eV at +1. The results include those changes, while the structures are the first cell's. Any other charge takes the change of the nearest one that was repeated. Counting from the valence-band top, the first cell alone gave (+1/0) shallow, about 0.034 eV from the conduction-band bottom by a hydrogen-like model. A still larger cell might move the formation energy by up to as much again, either way.", "The level (+1/0) is shallow: no deeper state of its electron was found by a search that began in PBEsol, and a hydrogen-like model with a calculated band mass of 0.2 free-electron masses binds it by roughly 0.034 eV.", "At a charge of +1, it has 4 O at 2.25 to 2.30 Å, where Zn had 4 O at 1.97 Å.", "Where La has a partly filled d or f shell, its levels are less sure, since r²SCAN misplaces such a shell. At a charge of −1 the extra electrons spread widely from each of the search's usual starting structures that settled in PBEsol, whose conduction band lies too low. So four distorted starting structures were relaxed again at a k-point where that band lies 1.32 eV higher. None gave a settled structure with those electrons localised in the gap. A DX centre isn't ruled out.", "O₂ is taken as no richer than at 1000 K and 1 bar, and all else is at 0 K. With the Fermi level less than 1.31 eV above the valence-band top its energy is below zero, so it would form until it had pushed the Fermi level back.", "The supercell's shape and volume were held, and the strain around this La reaches its images, so the formation energies may be too high or too low.", "HSE06 often makes so wide a gap too narrow, by a few tenths of an eV or, in the widest, by over 2 eV, so levels may lie further from one edge or both than is given, and one just inside the true gap may be missed. The edges' error also passes into the formation energies of charged states, and of those with a shallow or localised carrier.", "The chemical potentials rest on energies at 0 K in r²SCAN, by our DFT code, of the elements, the host and any competing phases, each relaxed within its symmetry and searched for lower magnetic states in small cells. Those phases were picked from lists of known and predicted crystals by earlier calculations and learned potentials' estimates, so one may have been missed. Unmeasured cells that seem to be only the host with a little of the guest weren't counted."], "on HSE06": ["Our DFT code then relaxed the perfect cell and two of the defect's structures in HSE06, on the same lattice. The perfect cell's atoms moved by up to 0.01 Å, which gained 0.00 eV, and the defect's structures were given the same moves beforehand. The valence-band top and the gap of 2.54 eV are HSE06's by our DFT code for the crystal's own cell, whose atoms were relaxed likewise, but on a k-mesh and with its symmetry kept. That hardly changed the gap.", "At each structure's end our DFT code searched for a lower electronic state, with the net spin free. The atoms were held in that search, so it can miss a state that is lower only once they have moved. For the states that count it found none more than 0.03 eV lower.", "With r²SCAN, VASP also relaxed the states that are stable or nearly so in a larger supercell, of 140 atoms whose images lie 12.4 Å apart, and corrected them likewise. That changed their energies by −0.13 eV at +1. HSE06 wasn't run in that cell, and its energies at those charges are given the same changes. Any other charge takes the change of the nearest one that was repeated.", "As the Fermi level rises through the gap, the defect's charge goes from +1 to 0. (+1/0) is shallow: no deeper state of its electron was found, and a hydrogen-like model with a calculated band mass of 0.2 free-electron masses binds it by roughly 0.034 eV. No negative state was found to be stable in the gap.", "Counting from the valence-band top, the study from r²SCAN's energies, in the same gap, has (+1/0) shallow, about 0.034 eV from the conduction-band bottom by a hydrogen-like model.", "At a charge of +1, it has 4 O at 2.23 to 2.27 Å, where Zn had 4 O at 1.97 Å.", "In HSE06 some of the charge is in a band at a charge of 0, so that state is left out.", "The defect's own relaxation in HSE06 gained 0.03 eV at +1.", "Where La has a partly filled d or f shell, its levels are less sure, since its starting structures and spins come from semilocal functionals, and a hybrid too can misplace such a shell. At a charge of −1 the extra electrons spread widely from each of the search's usual starting structures that settled in PBEsol, whose conduction band lies too low. So four distorted starting structures were relaxed again at a k-point where that band lies 1.32 eV higher. None gave a settled structure with those electrons localised in the gap. A DX centre isn't ruled out.", "These further numbers aren't settled. A state at a charge of 0 isn't counted, since some of the charge is in a band. If it is counted, then by HSE06's own states, at +1 and 0, (+1/0) lies 0.55 eV inside the conduction band. The energy of so spread an electron depends on the cell. At its one k-point, the perfect crystal's lowest empty level lies 0.87 eV above the conduction-band bottom, and the electron gains up to 0.15 eV by exchange with itself.", "A shallow level's depth isn't the hybrid's own, since the model takes the mass and permittivity that the study in r²SCAN used. HSE06 often makes so wide a gap too narrow, by a few tenths of an eV or, in the widest, by over 2 eV, so levels may lie further from one edge or both than is given, and one just inside the true gap may be missed."], "on DD-RSH-CAM": ["Our DFT code then relaxed the perfect cell and two of the defect's structures in DD-RSH-CAM, on the same lattice. The perfect cell's atoms moved by up to 0.01 Å, which gained 0.01 eV, and the defect's structures were given the same moves beforehand. The valence-band top and the gap of 3.94 eV are DD-RSH-CAM's by our DFT code for the crystal's own cell, whose atoms were relaxed likewise, but on a k-mesh and with its symmetry kept. That hardly changed the gap. DD-RSH-CAM's share of exact exchange falls from 100% at short range to 23% at long range, which is the inverse of the crystal's electronic permittivity, and is half way between at 0.3 Å.", "At each structure's end our DFT code searched for a lower electronic state, with the net spin free. The atoms were held in that search, so it can miss a state that is lower only once they have moved. For the states that count it found none more than 0.03 eV lower.", "With r²SCAN, VASP also relaxed the states that are stable or nearly so in a larger supercell, of 140 atoms whose images lie 12.4 Å apart, and corrected them likewise. That changed their energies by −0.13 eV at +1. DD-RSH-CAM wasn't run in that cell, and its energies at those charges are given the same changes. Any other charge takes the change of the nearest one that was repeated.", "As the Fermi level rises through the gap, the defect's charge goes from +1 to 0. (+1/0) is shallow: no deeper state of its electron was found, and a hydrogen-like model with a calculated band mass of 0.2 free-electron masses binds it by roughly 0.034 eV. No negative state was found to be stable in the gap.", "Counting from the valence-band top, the study from r²SCAN's energies, in HSE06's gap of 2.5 eV, has (+1/0) shallow, about 0.034 eV from the conduction-band bottom by a hydrogen-like model.", "At a charge of +1, it has 4 O at 2.22 to 2.26 Å, where Zn had 4 O at 1.97 Å.", "In DD-RSH-CAM some of the charge is in a band at a charge of 0, so that state is left out.", "The defect's own relaxation in DD-RSH-CAM gained 0.05 eV at +1.", "Where La has a partly filled d or f shell, its levels are less sure, since its starting structures and spins come from semilocal functionals, and a hybrid too can misplace such a shell. At a charge of −1 the extra electrons spread widely from each of the search's usual starting structures that settled in PBEsol, whose conduction band lies too low. So four distorted starting structures were relaxed again at a k-point where that band lies 1.32 eV higher. None gave a settled structure with those electrons localised in the gap. A DX centre isn't ruled out.", "These further numbers aren't settled. A state at a charge of 0 isn't counted, since some of the charge is in a band. If it is counted, then by DD-RSH-CAM's own states, at +1 and 0, (+1/0) lies 0.27 eV inside the conduction band. The energy of so spread an electron depends on the cell. At its one k-point, the perfect crystal's lowest empty level lies 0.88 eV above the conduction-band bottom, and the electron gains up to 0.43 eV by exchange with itself.", "A shallow level's depth isn't the hybrid's own, since the model takes the mass and permittivity that the study in r²SCAN used. In our tests on oxides of Zn, Cd or main-group metals, DD-RSH-CAM's gap was usually wider than the measured one, in nine of them by 0.7 eV on average. So this gap may be too wide, and levels may lie nearer one edge or both than is given."]}, "run_times": ["HSE06 single point, with a search for lower states, in our DFT code (72 atoms): 217 s on 8 vCPUs (AMD EPYC).", "HSE06 relaxation, with a search for lower states, in our DFT code (72 atoms): 137 s on 8 vCPUs (AMD EPYC).", "HSE06 band edges of the host in our DFT code (4 atoms): 7 s on 16 vCPUs (AMD EPYC).", "HSE06 relaxation of the host's own cell in our DFT code (4 atoms): 24 s on 8 vCPUs (Intel Xeon).", "HSE06 band edges of the host in our DFT code (4 atoms): 31 s on 8 vCPUs (Intel Xeon).", "HSE06 relaxation, with a search for lower states, in our DFT code, 2 runs (72 atoms): 19 to 22 s each on one H200.", "DD-RSH-CAM single point, with a search for lower states, in our DFT code (72 atoms): 311 s on 8 vCPUs (AMD EPYC).", "DD-RSH-CAM relaxation, with a search for lower states, in our DFT code (72 atoms): 222 s on 8 vCPUs (AMD EPYC).", "DD-RSH-CAM band edges of the host in our DFT code (4 atoms): 9 s on 16 vCPUs (AMD EPYC).", "DD-RSH-CAM relaxation of the host's own cell in our DFT code (4 atoms): 46 s on 8 vCPUs (Intel Xeon).", "DD-RSH-CAM band edges of the host in our DFT code (4 atoms): 44 s on 8 vCPUs (Intel Xeon).", "DD-RSH-CAM relaxation, with a search for lower states, in our DFT code, 2 runs (72 atoms): 22 to 27 s each on one H100.", "HSE06 single point of a reference in our DFT code, 2 runs (2 to 4 atoms): 28 to 67 s each on 8 vCPUs (AMD EPYC).", "r²SCAN single point, with a search for lower states, in our DFT code, 2 runs (72 atoms): 30 to 130 s each on 8 vCPUs (AMD EPYC, Intel Xeon).", "r²SCAN single point of a reference in our DFT code, 2 runs (2 to 4 atoms): 5 to 6 s each on 8 vCPUs (AMD EPYC)."]}